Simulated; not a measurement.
{"formula": "RaMoO4", "space_group": "I4_1/a", "property": "spin–orbit splittings at the band edges", "method": {"name": "r²SCAN with spin–orbit coupling", "program": "dft", "known_error": "In our tests on 11 semiconductors with no atom heavier than tellurium, r²SCAN's split-off energies were typically 5% under the measured ones (in Carrier and Wei, arXiv:cond-mat/0403409), while its gaps are usually too narrow, and its spin splittings have had only one test against measurement (Sakano et al., arXiv:1205.3005)."}, "notes": ["The bands, and so the gap, were made self-consistent with spin–orbit coupling, with no atom moved.", "The crystal has an inversion, which with time reversal keeps every level twofold, so no band's spins are split.", "The remaining notes are on the crystal's structure and ground state.", "Nearly all the compounds of Ra from which the hull is built are copies of like elements' compounds, so a missing competing phase is likelier than usual.", "In a wide-gap oxide of Ti, V, Nb, Ta, Mo or W, the gap in r²SCAN is typically 0 to 15% below the measured edge of absorption, by our tests."], "structure": {"origin_choice": 2, "cell": {"a": 5.707, "c": 13.19}, "sites": [["Ra", "4a", 0, 0.25, 0.125], ["Mo", "4b", 0, 0.25, 0.625], ["O", "16f", 0.1101, 0.0177, 0.7003]], "relaxed_in": "r²SCAN", "starting_structure": "a guess, made by putting other elements into another crystal's structure, with its cell estimated from like compounds, by learned potentials and a fit to DFT's volumes"}, "values": {"r²SCAN_gap_without_the_coupling_eV": 4.58, "r²SCAN_gap_with_the_coupling_eV": 4.55, "valence_top_at": "Γ", "conduction_bottom_at": "Γ", "valence_spin_splitting_meV": 0, "valence_spin_splitting_coefficient_α_eV_Å": 0, "conduction_spin_splitting_meV": 0, "conduction_spin_splitting_coefficient_α_eV_Å": 0}, "ground_state": {"method": "r²SCAN", "program": "dft", "energy_above_hull_meV_per_atom": 0, "magnetic_order": "none"}, "notes_on_the_results": {"notes": ["Without the coupling, neither edge is a threefold level that lies clear of the other bands, so no split-off energy is given."]}, "run_times": {"this_property": ["r²SCAN+SOC single point with band energies (12 atoms, 4×4×4 k-mesh, with a search for the band edges over many further k-points): 2.1 min on 16 vCPUs (Intel Xeon)."]}}